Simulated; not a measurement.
{"formula": "ScAgAu3", "space_group": "Cm", "property": "Bader charges", "method": {"name": "r²SCAN, with Bader's analysis of the density", "program": "our DFT code", "known_error": "In our tests on over 100 crystals, our DFT code's and VASP's mean charges of an element differed by 0.01 e in the median, and by about 0.3 e at most, in perchlorates, where our DFT code's match a calculation with all the electrons."}, "notes": ["A Bader charge is not an oxidation state: in a salt it's usually smaller, and in an alloy it also counts how the atoms share the space.", "Our own script averages the atoms' charges, and gives any maximum of the density on a bond between two like atoms of a non-metal or metalloid to those atoms.", "Electrons between the atoms, as in an electride, count as an atom's unless the density has a maximum there.", "The values leave out spin–orbit coupling."], "structure": {"cell": {"a": 9.269, "b": 4.068, "c": 6.56, "beta": 134.29}, "sites": [["Sc", "2a", 0, 0, 0], ["Ag", "2a", 0.1892, 0, 0.5937], ["Au", "2a", 0.3923, 0, 0.1875], ["Au", "2a", 0.593, 0, 0.7989], ["Au", "2a", 0.7911, 0, 0.4007]], "relaxed_in": "r²SCAN", "starting_structure": "a calculated one from the Open Quantum Materials Database"}, "values": {"mean_charges_e": {"Sc": 1.69, "Ag": -0.03, "Au": -0.56}, "mean_basin_volumes_Å3": {"Sc": 10.3, "Ag": 16.9, "Au": 20.4}}, "ground_state": {"method": "r²SCAN", "program": "our DFT code", "energy_above_hull_meV_per_atom": 35, "magnetic_order": "none"}, "run_times": {"this_property": ["Our DFT code, r²SCAN single point with Bader charges (5 atoms, 1,080 k-points): 49 s on 4 vCPUs (AMD EPYC)."]}}